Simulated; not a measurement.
{"formula": "Cu5Ge2", "space_group": "R3m", "property": "electric field gradients and quadrupole couplings", "method": {"name": "r²SCAN", "program": "dft", "known_error": "In our tests on 74 crystals, 83 quadrupole couplings of various elements lay typically 10% from the measured ones, and within 25% four times in five, though small ones can be far off."}, "notes": ["The gradients are for atoms at rest. Vzz is the tensor's principal value of largest size. A coupling is the size of eQVzz/h, for the isotope's tabulated quadrupole moment Q (Stone, IAEA, INDC(NDS)-0833, 2021). A site's number counts its element's sites in the structure's order."], "caution": "Some of these results are doubtful; see the notes after them.", "values": {"sites": {"Cu1": {"Vzz_1e21_V_per_m2": 0.28, "asymmetry": 0.0, "Vzz_axis": "along c (along its bonds to Cu and Ge)", "isotope": "63Cu", "quadrupole_coupling_size_MHz": 1.49, "highest_NQR_line_MHz": 0.744}, "Cu2": {"Vzz_1e21_V_per_m2": -1.39, "asymmetry": 0.0, "Vzz_axis": "along c (towards a neighbouring Cu)", "isotope": "63Cu", "quadrupole_coupling_size_MHz": 7.37, "highest_NQR_line_MHz": 3.68}, "Cu3": {"Vzz_1e21_V_per_m2": 0.16, "asymmetry": 0.0, "Vzz_axis": "along c (along its bonds to Cu and Ge)", "isotope": "63Cu", "quadrupole_coupling_size_MHz": 0.848, "highest_NQR_line_MHz": 0.424}, "Cu4": {"Vzz_1e21_V_per_m2": -0.15, "asymmetry": 0.0, "Vzz_axis": "along c (along its bonds to Cu and Ge)", "isotope": "63Cu", "quadrupole_coupling_size_MHz": 0.805, "highest_NQR_line_MHz": 0.402}, "Cu5": {"Vzz_1e21_V_per_m2": 1.99, "asymmetry": 0.0, "Vzz_axis": "along c (towards a neighbouring Cu)", "isotope": "63Cu", "quadrupole_coupling_size_MHz": 10.6, "highest_NQR_line_MHz": 5.28}, "Ge1": {"Vzz_1e21_V_per_m2": -3.3, "asymmetry": 0.0, "isotope": "73Ge", "quadrupole_coupling_size_MHz": 15.6, "highest_NQR_line_MHz": 2.61}, "Ge2": {"Vzz_1e21_V_per_m2": 4.08, "asymmetry": 0.0, "isotope": "73Ge", "quadrupole_coupling_size_MHz": 19.3, "highest_NQR_line_MHz": 3.22}}}, "structure": {"cell": {"a": 4.067, "c": 19.574}, "sites": [["Cu", "3a", 0, 0, 0], ["Cu", "3a", 0, 0, 0.1237], ["Cu", "3a", 0, 0, 0.2535], ["Cu", "3a", 0, 0, 0.5066], ["Cu", "3a", 0, 0, 0.6378], ["Ge", "3a", 0, 0, 0.3825], ["Ge", "3a", 0, 0, 0.8708]], "relaxed_in": "r²SCAN", "starting_structure": "a calculated one from the Alexandria database"}, "ground_state": {"method": "r²SCAN", "program": "dft", "energy_above_hull_meV_per_atom": 88, "magnetic_order": "none"}, "notes_on_the_results": {"notes": ["At Cu1, a coarser mesh of k-points changes the gradient by 9%.", "At Cu3, a coarser mesh of k-points changes the gradient by 13%.", "At Cu4, a coarser mesh of k-points changes the gradient by 12%.", "By Löwdin's projections, Cu1's d orbitals hold 9.73 electrons, and dxy + dx²−y² − (dxz + dyz)/2 − dz² is +0.01, with z along the axis of Vzz; Cu2's d orbitals hold 9.76 electrons, and dxy + dx²−y² − (dxz + dyz)/2 − dz² is +0.01, with z along the axis of Vzz; Cu5's d orbitals hold 9.78 electrons, and dxy + dx²−y² − (dxz + dyz)/2 − dz² is −0.02, with z along the axis of Vzz. These counts move charge from anions to cations, so they compare only between sites with like neighbours, and to about 0.03 electron. A positive imbalance makes Vzz more positive, but uneven p orbitals, which aren't counted, often outweigh it.", "At Ge1 and Ge2, a coarser mesh of k-points may change the gradient by up to a quarter, or by 0.04 × 10²¹ V/m² where it is small.", "The remaining notes are on the crystal's structure and ground state.", "Another structure of this formula, one from Alexandria in space group Cmcm, lies 15 meV per atom below the crystal."]}, "run_times": {"this_property": ["r²SCAN single point with electric field gradients (7 atoms, 4,000 k-points): 20 s on 16 vCPUs (AMD EPYC).", "r²SCAN single point with electric field gradients (7 atoms, 2,048 k-points): 34 s on 4 vCPUs (AMD EPYC).", "r²SCAN single point (7 atoms, 864 k-points): 23 s on 4 vCPUs (AMD EPYC).", "Together these used 9.1 vCPU-minutes."]}}